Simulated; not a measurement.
{"molecule": "TeH", "what": "The cross section and rate for the ionisation of tellurium monohydride by electrons, with its polarisability, in the gas", "formula": "HTe", "about": "Each species is calculated as one molecule in vacuum, in its lowest form found. Molecules are chosen to fill series, and some have never been made.", "series": ["The ions of MH, in the gas", "The ions of TeX, in the gas"], "method": {"structure": "The lowest form found of the neutral, a doublet, from starts that the learned potential OrbMol-v2 proposed. It was relaxed in ωB97X-D3(BJ), in PySCF.", "cross_section": "The binary-encounter-Bethe (BEB) model of Kim and Rudd (Phys. Rev. A 50, 3954), a formula with no fitted constant, on the binding and kinetic energies of Hartree–Fock orbitals from PySCF 2.15.1. Those are in def2-TZVP. The level with the largest share (93%) of the orbital that ωB97X-D3(BJ)'s ion lacks is moved to ωB97M-V's vertical ionisation energy, as is any that lies above that, and the others keep Hartree–Fock's energies, which are often too deep. The rates depend strongly on those levels, so they're rougher than the peak. It's the total over all the ions that a collision gives, but leaves out excitation followed by autoionisation. Orbitals of like energies are listed together. Atoms beyond Ne have that basis uncontracted, and SBKJC core potentials, after Huo and Kim (Chem. Phys. Lett. 319, 576). Ionisation from those cores is left out.", "on_G₀W₀'s_levels": "The same sum, on ωB97X-D3(BJ)'s orbitals in that basis, with their binding energies from PySCF's G₀W₀ (density-fitted, by analytic continuation), and with no level moved. Each estimates a band of the photoelectron spectrum, without spin–orbit coupling, though beyond about 20 eV a real band often breaks up into satellites. Levels that DFT puts deeper than 40 eV only keep DFT's energies, and are marked so. A level's make-up is Löwdin's, in the free atoms' orbitals. Each spin has levels of its own, which only roughly stand for the ion's multiplets.", "dipole_and_polarisability": "ωB97M-V without its VV10 term, in PySCF, with all electrons in x2c-TZVPPall and diffuse functions. The polarisability is the electronic part alone, from the dipole in small static fields."}, "checks_against_measurements": ["On 13 measured peak cross sections of main-group molecules (etchants, CO2 and halides of Si, Ga, Ge and Sn), BEB on Hartree–Fock's levels is off by a mean of 1.54 Å² (20.6%), and it misses the limits that were set beforehand (20% in values, 50% in their differences, and 85% of those with the right sign). Its mean signed error is -9.8%, and its largest is 3.71 Å². Its differences between related molecules are 38% off, and 10 of the 11 that are clearly not zero have the right sign. On those 13, BEB on G₀W₀'s levels is off by 22.7%, and misses the limits too. On 7 more (alcohols, oxides of nitrogen and C2H2), which are too few to judge, the two are off by 12.5% and 20.6%, or 16.1% and 19.5% with a rough value for SiMe4.", "The rates, and the cross sections away from the peak, aren't checked.", "On 240 measured photoelectron bands up to 20 eV, of 50 small closed-shell molecules with no metal (matched in order), G₀W₀ is off by a mean of 0.24 eV (1.6%) and at most 1.0 eV, which passes the limit of 3% that was set beforehand. On 58 measured first bands of closed shells, many with heavy atoms, G₀W₀ is off by a mean of 0.15 eV (1.3%) and at most 0.5 eV, which passes the limit of 3% that was set beforehand. Radicals' aren't checked.", "On 16 measured polarisabilities (of hydrides, halides, three metallocenes and OsO4), ωB97M-V is off by a mean of 0.31 Å³ (3.6%), which passes the limit of 6% that was set beforehand, as do its trends. It had no case like this one, so this counts as unchecked."], "vertical_ionisation_energy_eV": {"ωB97M-V": 9.07, "PBE0-D3(BJ)": 9.06, "r²SCAN-D4": 9.06, "B2GP-PLYP-D3(BJ)": 8.99, "CCSD(T)": 9.0}, "Hartree–Fock_orbitals_[binding_eV,kinetic_eV,electrons]": [[8.5, 10.8, 1, "moved to the ionisation energy"], [8.9, 11.0, 1, "moved to the ionisation energy"], [10.5, 11.5, 1], [12.6, 13.1, 1], [12.9, 13.1, 1], [20.8, 9.6, 1], [22.8, 9.3, 1]], "BEB_cross_section_Å²": {"10 eV": 0.265, "12 eV": 0.974, "15 eV": 2.16, "20 eV": 3.65, "30 eV": 5.22, "50 eV": 5.9, "70 eV": 5.68, "100 eV": 5.1, "200 eV": 3.61, "500 eV": 1.94, "1000 eV": 1.13}, "its_peak": {"eV": 50, "Å²": 5.9}, "BEB_rate_coefficient_for_Maxwellian_electrons_m³_per_s": {"kT = 2 eV": {"value": 4.4e-16, "with_the_methods'_highest_and_lowest_ionisation_energies": [4.4e-16, 4.6e-16]}, "kT = 3 eV": {"value": 2.8e-15, "with_the_methods'_highest_and_lowest_ionisation_energies": [2.8e-15, 2.9e-15]}, "kT = 5 eV": {"value": 1.4e-14, "with_the_methods'_highest_and_lowest_ionisation_energies": [1.4e-14, 1.5e-14]}, "kT = 10 eV": {"value": 5.7e-14, "with_the_methods'_highest_and_lowest_ionisation_energies": [5.7e-14, 5.8e-14]}}, "on_G₀W₀'s_levels": {"G₀W₀_levels_[binding_eV,kinetic_eV,electrons,make-up]": [[8.6, 10.9, 1, "100% Te 5p"], [9.0, 11.2, 1, "100% Te 5p"], [10.1, 11.6, 1, "99% Te 5p"], [12.4, 13.3, 1, "51% Te 5p, 34% H 1s"], [12.8, 13.4, 1, "52% Te 5p, 35% H 1s"], [19.2, 9.6, 1, "80% Te 5s"], [20.7, 9.5, 1, "84% Te 5s"]], "BEB_cross_section_Å²": {"10 eV": 0.374, "12 eV": 1.17, "15 eV": 2.42, "20 eV": 3.95, "30 eV": 5.61, "50 eV": 6.27, "70 eV": 6.01, "100 eV": 5.37, "200 eV": 3.78, "500 eV": 2.03, "1000 eV": 1.18}, "its_peak": {"eV": 49, "Å²": 6.27}, "BEB_rate_coefficient_for_Maxwellian_electrons_m³_per_s": {"kT = 2 eV": 5.4e-16, "kT = 3 eV": 3.3e-15, "kT = 5 eV": 1.6e-14, "kT = 10 eV": 6.2e-14}, "agreement": "Its first level, at 8.60 eV, is 3% below ωB97M-V's vertical ionisation energy without its spin–orbit shift. Its peak is 6% above that on Hartree–Fock's levels, and its rate at kT = 3 eV is 16% above theirs."}, "in_ωB97M-V": {"dipole_moment_D": 0.13, "mean_polarisability_Å³": 6.15}, "atoms_in_ωB97X-D3(BJ)_Å": "Te 0.000 0.000 0.000; H -0.089 0.364 1.609", "run_times": ["ωB97X-D3(BJ) relaxations of a neutral species, with its vibrations, and its single points in four functionals and with spin–orbit coupling, and its ions at that structure, its Hartree–Fock orbitals and its dipole in small fields, in PySCF (2 atoms): 59 s on 4 vCPUs (AMD EPYC).", "ωB97X-D3(BJ) single points of a neutral and its cation, with the neutral's Hartree–Fock orbitals and G0W0 levels, in PySCF (2 atoms): 9 s on 4 vCPUs (AMD EPYC)."]}